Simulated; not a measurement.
{"formula": "CoTe2", "space_group": "Pnnm", "property": "Raman spectrum", "method": {"name": "harmonic modes at Γ, from force constants by displacements in r²SCAN", "program": "The DFT code, with our own scripts for the modes and their symmetries", "known_error": "In our tests on 8 metals, half of 23 measured Raman lines were met within 2.1%, but three were 13 to 15% off."}, "notes": ["The lines' areas aren't calculated.", "Scattering by magnons is left out.", "The k-points can move a metal's low modes far: in our tests a denser mesh raised one by half in one metal, and made a large imaginary one real in another.", "The values leave out spin–orbit coupling.", "The remaining notes are on the crystal's structure and ground state.", "r²SCAN can give a metal moments that are too large, or that the real one lacks, and can choose the wrong order."], "caution": "Some of these results are doubtful; see the notes after them.", "structure": {"cell": {"a": 5.328, "b": 6.398, "c": 3.938}, "sites": [["Co", "2a", 0, 0, 0], ["Te", "4g", 0.2197, 0.3657, 0]], "relaxed_in": "r²SCAN", "starting_structure": "a measured one from the Crystallography Open Database"}, "values": {"lines_allowed_by_symmetry": 6, "strongest_line_cm-1": null, "strongest_line_percent_of_area": null, "strongest_line_efficiency_1e-9_per_cm_per_sr": null, "total_efficiency_1e-9_per_cm_per_sr": null, "lines": [{"frequency_cm-1": 105, "symmetry": "B3g", "kinetic_energy_and_motion": "Te 100%"}, {"frequency_cm-1": 112, "symmetry": "B2g", "kinetic_energy_and_motion": "Te 100%"}, {"frequency_cm-1": 126, "symmetry": "Ag", "kinetic_energy_and_motion": "Te 100%"}, {"frequency_cm-1": 131, "symmetry": "Ag", "kinetic_energy_and_motion": "Te 100%"}, {"frequency_cm-1": 147, "symmetry": "B1g", "kinetic_energy_and_motion": "Te 100%"}, {"frequency_cm-1": 166, "symmetry": "B1g", "kinetic_energy_and_motion": "Te 100%"}], "optical_modes_by_where_symmetry_allows_them": {"Raman": "2Ag + 2B1g + B2g + B3g", "infrared": "B1u + 3B2u + 3B3u", "neither Raman nor infrared": "2Au"}}, "ground_state": {"method": "r²SCAN", "program": "dft", "energy_above_hull_meV_per_atom": 0, "magnetic_order": "ferromagnetic"}, "notes_on_the_results": {"notes": ["In r²SCAN the crystal has no gap, so any laser would be in resonance.", "A separate calculation of its harmonic spectrum, by frozen waves, found no imaginary mode at its own wavevectors."]}, "run_times": {"this_property": ["r²SCAN finite-difference Γ-point phonons with their ground state (6 atoms, 672 k-points, spin-polarised): 4.7 min on 16 vCPUs (AMD EPYC)."]}}